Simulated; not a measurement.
{"formula": "Co5Ir", "space_group": "Amm2", "property": "magnetic ground state among collinear orders", "method": {"name": "r²SCAN", "program": "dft", "known_error": "On metals of V to Ni other than oxides and halides in our tests, it told rightly whether a magnet has a net moment or is an antiferromagnet in 82 of 96, made strong magnets' net moments 14% too large on average, and gave moments to 13 of 22 that have no magnetic order. Its competing phases and elements may have used one too. Put on one zero, their energies agreed within 0.13 meV per atom in nine of ten, but about one magnetic run in fifty ended in another state."}, "notes": ["The moments are spins alone, and a site's is that within a sphere whose radius is about 0.4 of its atom's shortest bond.", "A label such as Co1 counts that element's sites, in the structure's order.", "The values with spin–orbit coupling rest on a further run, with no atom moved and the spins started along c. All the others leave it out.", "Moments that are too large can reverse the polarisation's sign, as they do in iron.", "r²SCAN puts the magnetic metals Cr, Fe and Co too low in energy beside many of their compounds, so one that has been made can seem unstable, most of all where that element is among its competing phases.", "In our tests r²SCAN made most magnetic metals' net moments too large, a few by over half. A weak moment can be several times too large, and even a large one may not be real."], "caution": "Some of these results are doubtful; see the notes after them.", "values": {"magnetic_order": "ferromagnetic", "kind_of_order_is_decided_in_this_method": true, "net_moment_μB_per_formula_unit": 9.63, "magnetisation_T": 1.64, "site_moments_μB": {"Co1": 2.0, "Co2": 1.9, "Co3": 1.99, "Co4": 1.93, "Co5": 1.91, "Ir": 0.61}, "spin_polarisation_at_fermi_level_percent": -49, "with_spin_orbit": {"sizes_of_spin_moments_μB": {"Co": {"from": 1.89, "to": 2.01}, "Ir": 0.59}, "net_spin_moment_μB_per_formula_unit": 9.66}, "without_it_on_the_same_k_points": {"sizes_of_spin_moments_μB": {"Co": {"from": 1.91, "to": 2.01}, "Ir": 0.62}, "net_spin_moment_μB_per_formula_unit": 9.73}, "list_of_orders": [{"order": "parallel spins", "energy_meV_per_magnetic_atom": 0}, {"order": "spins opposed in none of the Co4–Co5 pairs at 2.42 Å, none of the Co2–Co3 pairs at 2.47 Å, none of the Co1–Co3 pairs at 2.48 Å, none of the Co3–Co4 pairs at 2.49 Å and all of the Co1–Co2 pairs at 2.62 Å", "energy_meV_per_magnetic_atom": 51}, {"order": "spins opposed in none of the Co4–Co5 pairs at 2.42 Å, all of the Co2–Co3 pairs at 2.47 Å, none of the Co1–Co3 pairs at 2.48 Å, none of the Co3–Co4 pairs at 2.49 Å and none of the Co1–Co2 pairs at 2.62 Å", "energy_meV_per_magnetic_atom": 100}, {"order": "spins opposed in all of the Co4–Co5 pairs at 2.42 Å, none of the Co2–Co3 pairs at 2.47 Å, all of the Co1–Co3 pairs at 2.48 Å, none of the Co3–Co4 pairs at 2.49 Å and none of the Co1–Co2 pairs at 2.62 Å", "energy_meV_per_magnetic_atom": 150}]}, "structure": {"cell": {"a": 4.085, "b": 2.585, "c": 12.999}, "sites": [["Co", "2a", 0, 0, 0], ["Co", "2a", 0, 0, 0.3243], ["Co", "2a", 0, 0, 0.6624], ["Co", "2b", 0.5, 0, 0.2073], ["Co", "2b", 0.5, 0, 0.5503], ["Ir", "2b", 0.5, 0, 0.8796]], "relaxed_in": "r²SCAN", "starting_structure": "a calculated one from the Alexandria database"}, "ground_state": {"method": "r²SCAN", "program": "dft", "energy_above_hull_meV_per_atom": 37}, "notes_on_the_results": {"notes": ["By their coarse meshes of k-points, the list's energies can be several meV off.", "The polarisation is averaged over about 0.1 eV, and is negative since it favours the minority spin.", "Another structure of this formula, one from Alexandria in space group P-62m, lies 19 meV per atom below the crystal.", "This is the lowest state found from 44 collinear starts. The list's distances and energies, per Co, are from rougher runs with fewer k-points, on the structure relaxed from parallel spins. With the two compared states relaxed and with the full k-points, the best other state lies 43 meV per Co higher. The list leaves out further states, from +114 up."]}}